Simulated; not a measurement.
{"formula": "Y2PdAl3", "space_group": "P6_3/mmc", "property": "plasma frequency and Fermi velocity", "method": {"name": "r²SCAN", "program": "The DFT code and BoltzTraP2 26.3.1", "known_error": "In our tests on 28 metals, its plasma frequencies missed the measured ones by 13% in the median and were mostly too high, most of all in the magnets Fe and FeSn, at 1.7 and 2.6 times the measured."}, "notes": ["BoltzTraP2 interpolated the bands from 3328 irreducible k-points. The sums over the Fermi surface are at 300 K, without spin–orbit coupling. The plasma frequency is Drude's, unscreened. All electrons are taken to have one mean free path λ, which isn't calculated. Correlations that make electrons heavier are left out."], "values": {"plasma_frequency_eV": 3.59, "rms_fermi_velocity_1e5_m_per_s": 3.8, "resistivity_times_mean_free_path_1e-16_ohm_m2": 15.4, "lowest_plasma_frequency_eV": 3.34, "highest_plasma_frequency_eV": 4.05, "resistivity_times_mean_free_path_along_best_axis_1e-16_ohm_m2": 12.0, "resistivity_times_mean_free_path_along_worst_axis_1e-16_ohm_m2": 17.9}, "structure": {"cell": {"a": 5.554, "c": 8.775}, "sites": [["Y", "4f", "1/3", "2/3", 0.066], ["Pd", "2a", 0, 0, 0], ["Al", "6h", 0.8337, 0.6674, 0.25]], "relaxed_in": "r²SCAN", "starting_structure": "a calculated one from the Alexandria database"}, "ground_state": {"method": "r²SCAN", "program": "dft", "energy_above_hull_meV_per_atom": 28, "magnetic_order": "none"}, "notes_on_the_results": {"notes": ["The plasma frequency is 3.34 eV in the ab plane and 4.05 along c, with a root mean square of 3.59. On their own k-mesh, these sums have 0.67 states per eV and atom at the Fermi level.", "The resistivity times λ is 17.9 × 10⁻¹⁶ Ω m² in the ab plane and 12.0 along c, with a harmonic mean of 15.4."]}, "run_times": {"this_property": ["r²SCAN single point with band energies (12 atoms, 245 k-points, bands at 48 k-points): 11 s on 4 vCPUs (AMD EPYC).", "r²SCAN single point with band energies, 12 runs (12 atoms, 245 k-points): from 9 s (bands at 95 k-points) to 24 s (bands at 1,109 k-points) on 16 vCPUs (AMD EPYC), summing to 3.0 min.", "BoltzTraP2, band interpolation and Boltzmann transport, 5 runs (12 atoms): from 3 s (8 bands, 48 irreducible k-points) to 18 s (9 bands, 1,188 irreducible k-points) on 4 vCPUs (AMD EPYC), summing to 35 s.", "BoltzTraP2, band interpolation and Boltzmann transport (12 atoms, 9 bands, 3,328 irreducible k-points): 74 s on 32 vCPUs (AMD EPYC).", "Together these used 90 vCPU-minutes."]}}